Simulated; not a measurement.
{"formula": "Zn2VO3(PO4)", "space_group": "Cm", "property": "spin–orbit splittings at the band edges", "method": {"name": "r²SCAN with spin–orbit coupling", "program": "dft", "known_error": "In our tests on 11 semiconductors with no atom heavier than tellurium, r²SCAN's split-off energies were typically 5% under the measured ones (in Carrier and Wei, arXiv:cond-mat/0403409), while its gaps are usually too narrow, and its spin splittings have had only one test against measurement (Sakano et al., arXiv:1205.3005)."}, "notes": ["The bands, and so the gap, were made self-consistent with spin–orbit coupling, with no atom moved.", "Coordinates of k are in the reciprocal axes of the conventional cell.", "The remaining notes are on the crystal's structure and ground state.", "In our tests on thirteen oxides of pentavalent V, the gap in r²SCAN was from 13% narrower than the measured one to 30% wider, and more often wider."], "values": {"r²SCAN_gap_without_the_coupling_eV": 2.65, "r²SCAN_gap_with_the_coupling_eV": 2.65, "valence_top_at": "zone-boundary point k = (0, 0, 0.5)", "conduction_bottom_at": "Γ", "valence_spin_splitting_meV": 0, "valence_spin_splitting_coefficient_α_eV_Å": "under 0.05", "conduction_spin_splitting_meV": 0, "conduction_spin_splitting_coefficient_α_eV_Å": "under 0.05"}, "structure": {"cell": {"a": 6.43, "b": 8.359, "c": 4.78, "beta": 104.33}, "sites": [["Zn", "4b", 0, 0.1913, 0], ["V", "2a", 0.2612, 0, 0.596], ["P", "2a", 0.7231, 0, 0.4063], ["O", "2a", 0.1135, 0, 0.2444], ["O", "2a", 0.5249, 0, 0.5378], ["O", "2a", 0.9164, 0, 0.6752], ["O", "4b", 0.221, 0.3487, 0.2261], ["O", "4b", 0.2645, 0.1706, 0.7902]], "relaxed_in": "r²SCAN", "starting_structure": "a calculated one from the Open Quantum Materials Database"}, "ground_state": {"method": "r²SCAN", "program": "dft", "energy_above_hull_meV_per_atom": 6, "magnetic_order": "none"}, "notes_on_the_results": {"notes": ["Without the coupling, neither edge is a threefold level that lies clear of the other bands, so no split-off energy is given.", "Spins at the valence edge: the band's two branches lie within 1 meV of each other. Near the zone-boundary point k = (0, 0, 0.5) they have no splitting that is linear in k, or one with a coefficient under 0.05 eV Å. The fit gives about 0.010, which is too small to be resolved here.", "Spins at the conduction edge: the band's two branches lie within 1 meV of each other. Near Γ they have no splitting that is linear in k, or one with a coefficient under 0.05 eV Å. The fit gives about 0.025, which is too small to be resolved here."]}, "run_times": {"this_property": ["r²SCAN+SOC single point with band energies (11 atoms, 80 k-points, with a search for the band edges over many further k-points): 21 s on 16 vCPUs (AMD EPYC)."]}}